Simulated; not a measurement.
{"formula": "Pb5H2Cl12", "space_group": "P-1", "property": "electric field gradients and quadrupole couplings", "method": {"name": "r²SCAN+rVV10", "program": "dft", "known_error": "In our tests on 74 crystals, 83 quadrupole couplings of various elements lay typically 10% from the measured ones, and within 25% four times in five, though small ones can be far off."}, "notes": ["The gradients are for atoms at rest. Vzz is the tensor's principal value of largest size. A coupling is the size of eQVzz/h, for the isotope's tabulated quadrupole moment Q (Stone, IAEA, INDC(NDS)-0833, 2021). A site's number counts its element's sites in the structure's order.", "Spin–orbit coupling is left out, which can move the gradients at and beside Pb. In our tests it moved some heavy elements' by next to nothing, and Bi's in Bi₂Se₃ by over half.", "We haven't compared a gradient at Pb1, Pb2 and Pb3 with measurement, so the known error doesn't cover it.", "Our tests had no ²H.", "The remaining notes are on the crystal's structure and ground state.", "Without spin–orbit coupling, the gap in r²SCAN+rVV10 of a halide of Tl or Pb is typically about 10% too narrow.", "With spin–orbit coupling a gap in r²SCAN+rVV10 is usually too narrow, so it needn't be nearer the real one than the gap without."], "caution": "Some of these results are doubtful; see the notes after them.", "structure": {"cell": {"a": 7.081, "b": 8.681, "c": 9.118, "alpha": 101.28, "beta": 99.69, "gamma": 110.8}, "sites": [["Pb", "1a", 0, 0, 0], ["Pb", "2i", 0.3227, 0.6407, 0.6609], ["Pb", "2i", 0.322, 0.6531, 0.1699], ["H", "2i", 0.1112, 0.1242, 0.4046], ["Cl", "2i", -0.0731, 0.012, 0.3122], ["Cl", "2i", 0.0741, 0.6789, 0.8987], ["Cl", "2i", 0.0886, 0.6733, 0.3998], ["Cl", "2i", 0.3786, 0.3085, 0.0325], ["Cl", "2i", 0.3843, 0.3137, 0.5423], ["Cl", "2i", 0.5971, 0.998, 0.778]], "relaxed_in": "r²SCAN+rVV10", "starting_structure": "a calculated one from the Alexandria database"}, "values": {"sites": {"Pb1": {"Vzz_1e21_V_per_m2": -8.13, "asymmetry": 0.91}, "Pb2": {"Vzz_1e21_V_per_m2": 10.2, "asymmetry": 0.87}, "Pb3": {"Vzz_1e21_V_per_m2": 7.81, "asymmetry": 0.32}, "H": {"Vzz_1e21_V_per_m2": 1.77, "asymmetry": 0.03, "isotope": "2H", "quadrupole_coupling_size_MHz": 0.122, "highest_NQR_line_MHz": 0.093}, "Cl1": {"Vzz_1e21_V_per_m2": 25.0, "asymmetry": 0.29, "Vzz_axis": "towards a neighbouring H", "isotope": "35Cl", "quadrupole_coupling_size_MHz": 49.4, "highest_NQR_line_MHz": 25.0}, "Cl2": {"Vzz_1e21_V_per_m2": -2.34, "asymmetry": 0.9, "Vzz_axis": "at 61° to its shortest bond (to Pb)", "isotope": "35Cl", "quadrupole_coupling_size_MHz": 4.62, "highest_NQR_line_MHz": 2.61}, "Cl3": {"Vzz_1e21_V_per_m2": -6.05, "asymmetry": 0.61, "Vzz_axis": "at 82° to its shortest bond (to Pb)", "isotope": "35Cl", "quadrupole_coupling_size_MHz": 11.9, "highest_NQR_line_MHz": 6.34}, "Cl4": {"Vzz_1e21_V_per_m2": -3.82, "asymmetry": 0.19, "Vzz_axis": "at 78° to its shortest bond (to Pb)", "isotope": "35Cl", "quadrupole_coupling_size_MHz": 7.55, "highest_NQR_line_MHz": 3.8}, "Cl5": {"Vzz_1e21_V_per_m2": 3.48, "asymmetry": 0.86, "Vzz_axis": "at 33° to the line to its nearest atom, an H", "isotope": "35Cl", "quadrupole_coupling_size_MHz": 6.88, "highest_NQR_line_MHz": 3.84}, "Cl6": {"Vzz_1e21_V_per_m2": 8.97, "asymmetry": 0.92, "Vzz_axis": "towards a neighbouring Pb", "isotope": "35Cl", "quadrupole_coupling_size_MHz": 17.7, "highest_NQR_line_MHz": 10.0}}}, "ground_state": {"method": "r²SCAN+rVV10", "program": "dft", "energy_above_hull_meV_per_atom": 65, "magnetic_order": "none"}, "notes_on_the_results": {"notes": ["By Löwdin's projections, Cl1's p orbital along the axis of Vzz holds 1.44 electrons, and the two across it 1.93 each on average; Cl3's p orbital along the axis of Vzz holds 1.90 electrons, and the two across it 1.78 each on average; Cl6's p orbital along the axis of Vzz holds 1.70 electrons, and the two across it 1.90 each on average. These counts move charge from anions to cations, so they compare only between sites with like neighbours, and to about 0.03 electron. In our tests such counts followed large changes of a gradient, but not always those of about 10%.", "Where the asymmetry is near 1, Vzz's sign and axis say little.", "The remaining notes are on the crystal's structure and ground state.", "The crystal's relaxation moved far from the starting structure."]}, "run_times": {"this_property": ["r²SCAN+rVV10 single point with electric field gradients (19 atoms, 80 k-points): 31 s on 16 vCPUs (Intel Xeon).", "r²SCAN+rVV10 single point (19 atoms, 80 k-points): 21 s on 16 vCPUs (Intel Xeon).", "Together these used 14 vCPU-minutes."]}}